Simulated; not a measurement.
{"formula": "YPdCu", "space_group": "Cmcm", "property": "Bader charges", "method": {"name": "r²SCAN, with Bader's analysis of the density", "program": "our DFT code", "known_error": "In our tests on over 100 crystals, our DFT code's and VASP's mean charges of an element differed by 0.01 e in the median, and by about 0.3 e at most, in perchlorates, where our DFT code's match a calculation with all the electrons."}, "notes": ["A Bader charge is not an oxidation state: in a salt it's usually smaller, and in an alloy it also counts how the atoms share the space.", "Our own script averages the atoms' charges, and gives any maximum of the density on a bond between two like atoms of a non-metal or metalloid to those atoms.", "Electrons between the atoms, as in an electride, count as an atom's unless the density has a maximum there."], "values": {"mean_charges_e": {"Y": 1.68, "Pd": -1.34, "Cu": -0.34}, "mean_basin_volumes_Å3": {"Y": 15.5, "Pd": 23.6, "Cu": 16.7}}, "structure": {"cell": {"a": 4.213, "b": 9.686, "c": 5.475}, "sites": [["Y", "4c", 0, 0.2971, 0.25], ["Pd", "4c", 0, 0.5915, 0.25], ["Cu", "4a", 0, 0, 0]], "relaxed_in": "r²SCAN", "starting_structure": "a calculated one from the Alexandria database"}, "ground_state": {"method": "r²SCAN", "program": "our DFT code", "energy_above_hull_meV_per_atom": 48, "magnetic_order": "none"}, "run_times": {"this_property": ["Our DFT code, r²SCAN single point with Bader charges (6 atoms, 750 k-points): 25 s on 4 vCPUs (AMD EPYC)."]}}